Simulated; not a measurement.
{"formula": "K2YF6", "space_group": "P-62m", "property": "magnetic ground state among collinear orders", "method": {"name": "r²SCAN", "program": "dft", "known_error": "On oxides and halides that come out as metals without a U in our tests, it told rightly whether a magnet has a net moment or is an antiferromagnet in 25 of 44, and gave moments to 32 of 38 that have no magnetic order. Its competing phases and elements may have used any of our builds. Put on one zero, their energies agreed within 0.13 meV per atom in nine of ten, but about one magnetic run in fifty ended in another state."}, "notes": ["The moments are spins alone, and a site's is that within a sphere whose radius is about 0.4 of its atom's shortest bond.", "A label such as F1 counts that element's sites, in the structure's order.", "r²SCAN can give a metal moments that are too large, or that the real one lacks, and can choose the wrong order."], "caution": "Some of these results are doubtful; see the notes after them.", "structure": {"cell": {"a": 6.582, "c": 3.572}, "sites": [["K", "2c", "1/3", "2/3", 0], ["Y", "1b", 0, 0, 0.5], ["F", "3f", 0.2276, 0, 0], ["F", "3g", 0.656, 0, 0.5]], "relaxed_in": "r²SCAN", "starting_structure": "a calculated one from the Alexandria database"}, "values": {"magnetic_order": "ferromagnetic", "kind_of_order_is_decided_in_this_method": false, "net_moment_μB_per_formula_unit": 1.0, "magnetisation_T": 0.087, "site_moments_μB": {"F1": 0.14, "F2": 0.2}, "spin_polarisation_at_fermi_level_percent": -100, "whole_band_gap_of_the_insulating_spin_eV": 8.65, "list_of_orders": [{"order": "parallel spins", "energy_meV_per_magnetic_atom": 0}, {"order": "spins opposed in none of the F1–F2 pairs at 2.68 Å, 2/3 at 3.34 Å, none of the F2–F2 pairs at 3.57 Å and 2/3 of the F1–F2 pairs at 5.07 Å", "energy_meV_per_magnetic_atom": 0.4}, {"order": "spins opposed in 1/10 of the F1–F2 pairs at 2.68 Å, 1/5 at 3.34 Å, 1/6 of the F2–F2 pairs at 3.57 Å and 1/5 of the F1–F2 pairs at 5.07 Å", "energy_meV_per_magnetic_atom": 5.3}]}, "ground_state": {"method": "r²SCAN", "program": "dft", "energy_above_hull_meV_per_atom": 53}, "notes_on_the_results": {"notes": ["By their coarse meshes of k-points, the list's energies can be several meV off.", "The polarisation is averaged over about 0.1 eV, and is negative since it favours the minority spin.", "Learned potentials relaxed some other structures of this formula and put them higher, and DFT didn't calculate them, so one may still be lower.", "The magnetic order is undecided, since the lowest states are too close to rank with confidence. One of them has opposed spins and no net moment, and the values are for another.", "This is the lowest state found from nine collinear starts. The list's distances and energies, per F, are from rougher runs with fewer k-points, on the structure relaxed from parallel spins. With the two compared states relaxed and with the full k-points, the best other state lies 0.3 meV per F higher. The best other state turns over less often than the simplest orders do, as with two layers up and two down, or unevenly, as with one spin in four. Against parallel spins, the lowest of the simplest lies at +10.7 meV per F in the rougher runs. The list leaves out further states, from +10.6 up.", "It is a half-metal, with its gap in the majority spin. The crystal's carriers and moments are those of holes in its anions' p bands. A functional without exact exchange spreads such holes too far, and so can a hybrid on the same symmetric structure. A real crystal would probably trap them, on single anions or in bonds between two, and not be a magnetic metal."]}}